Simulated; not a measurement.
{"property": "formation energy and charge levels of a defect in a 2D semiconductor or insulator", "host": "monolayer MoTe₂ (2H)", "formula": "MoTe2", "defect": "Co on a site of Mo", "symbol": "Co_Mo", "series": ["Atoms on a site of Mo, in monolayer MoTe₂, with what is put in changing", "Monolayers with Co on the site of a cation, with the host changing"], "method": "Plane-wave PAW DFT in our DFT code, on a free-standing monolayer that repeats only in its plane, with no symmetry and no vibrations. r²SCAN+rVV10 made 89 rough relaxations in a cell of 36 sites at one k-point, from different sites, remade bonds, random moves and net spins, and from the lowest neutral shapes among 120 relaxations in the learned potential PET-MAD and in another. r²SCAN+rVV10 relaxed the lowest few at each charge in the main cell of 108 sites at Γ, and HSE06, which has no dispersion here, relaxed the lowest few of those, and each charge's shape at the next. r²SCAN+rVV10 also tried HSE06's lowest. rev-vdW-DF2 relaxed only r²SCAN+rVV10's lowest, or failing that HSE06's. Each of these three functionals has its own lattice, which is held. Forces were brought under 0.025 eV/Å. The charges from −2 to +2 were tried. The screened hybrid is a single point on HSE06's structure. It is r²SCAN with a share of exact exchange that follows the sheet's calculated screening, from 5% at short range to 100% at long range. Spin–orbit coupling is only in the values that name it, which are single points with any moment along the normal. Each listed charge's lowest state in the main cell was tested by our DFT code's search for lower electronic states. A charged cell is corrected to a lone defect by our own form of the dielectric-slab correction (after Komsa and others, Phys. Rev. X 4, 031044), with r²SCAN+rVV10's static polarisabilities and the far atoms' potentials.", "lab_check_and_known_error": "This kind missed its lab check for levels, sites and ionisation energies, and passed it for the type of doping. The levels were measured by tunnelling in Mo and W dichalcogenides on substrates, while these sheets are free, and are themselves uncertain by 0.1 to 0.35 eV. With spin–orbit shifts added, HSE06's one-electron levels missed 21 measured depths by 0.30 eV on average (14% of the gap, against a mark of 10%), mostly by being shallower, and ordered 87% of clearly different pairs rightly. Its charge transition levels missed 12 by 0.29 eV (15%), the screened hybrid's by 0.27 (14%), and both ordered only 55% rightly. HSE06 had the measured type of doping in 24 of 26 cases, and the site, shape or spin in 10 of 14, some of them measured on thicker crystals, and two hosts' ionisation energies missed by 3% on average. Before doubtful measurements were set aside those were 25 of 29, 10 of 15 and, for three hosts, 6%. No formation energy was checked against a measurement. In r²SCAN+rVV10, and mostly in Mo and W dichalcogenides, a cell about twice as large moved formation energies and levels by 0.02 eV on average (under 1% of the mean energy or gap), though a shallow carrier's can move by 0.2. In that functional VASP repeated 49 formation energies to 0.02 eV on average (0.7% of their mean size), and 99 levels to under 0.01 eV (0.3% of the gap). In 59 cases from across this kind, a search with three times the starts found an HSE06 state that was over 0.1 eV lower (4% of a typical gap) at 10 of 195 charges, by up to 0.85 eV, though at none in a Mo or W dichalcogenide.", "definitions": "A defect counts as named while its guests stay near their sites and no other atom leaves its own by most of a bond. Other defects of the same atoms, such as swaps, weren't searched in full. Charge transition levels are thermodynamic, between the lowest shapes and spins found at each charge, and include the weakly screened energy of charging a sheet in vacuum. Of the band gaps, only the screened hybrid's and G₀W₀'s have that energy too, so a level just beyond another method's edge (a negative depth) can be inside a free sheet's gap. The screened hybrid's depths can be a few tenths of an eV too large, as its gap is mostly wider than G₀W₀'s and lacks spin–orbit coupling. A substrate or a dielectric would narrow the gap, and make donors and acceptors shallower. A carrier spreads over the cell if its mean weight on the outer half of the atoms is over 60% of that on all. A charge that is only such a carrier isn't counted, and a method that doesn't hold a charge has no value for its levels. A defect that is positive at mid-gap acts as a donor, and one that is negative as an acceptor, while a neutral one may still be a deep trap. There two charges are given where a level lies within 0.1 eV, and a neutral defect's spread carrier counts as given up. The screening length is 2π times the in-plane polarisability. One-electron levels are Kohn–Sham eigenvalues above that method's valence band, aligned by the far atoms with no charge correction. They're among the ten bands on either side of the last filled one, less those that spread over the cell. Without spin or spin–orbit coupling each holds two electrons. HSE06's solid reservoirs have r²SCAN+rVV10's cells, which are scaled to its own minimum unless they hold layers, chains or molecules. In a limit that is rich in one of the host's elements, the monolayer sets the other's, and no further compound is considered. A method in which the monolayer is unstable against its elements has no such limits. Heights count from the bent sheet, and nearest atoms are in Å from the defect's middle, with z along the normal. Moments are Hirshfeld's. A small v is a vacancy.", "notes": ["The functionals differ over magnetic metals, and HSE06 suits them least, so formation energies from metallic Co are less sure, though the levels don't rest on that. In HSE06, r²SCAN+rVV10 and rev-vdW-DF2 that metal has 2.0, 1.7 and 1.6 μB, and a cohesion of 3.2, 4.9 and 5.2 eV an atom.", "Co_Mo(+2) has opposed moments in HSE06, which favours them, so it may be a broken-symmetry stand-in for the true spin state. Its largest moment is 1.5 μB there, and 0.4 in r²SCAN+rVV10.", "Co_Mo(+1) has another spin within 0.05 eV in HSE06, so its spin is undecided.", "Co_Mo(+1) has opposed moments in HSE06, which favours them, so it may be a broken-symmetry stand-in for the true spin state. Its largest moment is 1.6 μB there, and 0.5 in r²SCAN+rVV10.", "Co_Mo(0) has opposed moments in HSE06, which favours them, so it may be a broken-symmetry stand-in for the true spin state. Its largest moment is 1.6 μB there, and 1.0 in r²SCAN+rVV10.", "Co_Mo(0) has its Co 0.02 Å from the site in r²SCAN+rVV10, from which rev-vdW-DF2 starts, against HSE06's 0.18.", "Co_Mo(-1) has another spin within 0.05 eV in HSE06, so its spin is undecided.", "Co_Mo(-1) has opposed moments in HSE06, which favours them, so it may be a broken-symmetry stand-in for the true spin state. Its largest moment is 1.6 μB there, and 1.0 in r²SCAN+rVV10.", "Co_Mo(-2) has opposed moments in HSE06, which favours them, so it may be a broken-symmetry stand-in for the true spin state. Its largest moment is 1.6 μB there, and 0.8 in r²SCAN+rVV10.", "In the screened hybrid the charge -2 isn't listed as stable, since it's the lowest only at Fermi levels where the perfect sheet itself traps carriers, or within 0.05 eV of those."], "host_values": {"lattice_constants_Å": {"HSE06": [3.512], "r²SCAN+rVV10": [3.54], "rev-vdW-DF2": [3.538]}, "bonds_in_HSE06_Å": {"Mo–Te": [2.7]}, "band_gap_eV": {"HSE06": 1.57, "screened hybrid": 1.9, "r²SCAN+rVV10": 1.17, "rev-vdW-DF2": 1.11, "r²SCAN+rVV10 with spin–orbit coupling": 1.04, "G₀W₀ from r²SCAN, on HSE06's structure": 1.67}, "valence_band_from_the_vacuum_eV": {"HSE06": -5.22, "screened hybrid": -5.4, "r²SCAN+rVV10": -5.08, "rev-vdW-DF2": -5.08, "r²SCAN+rVV10 with spin–orbit coupling": -4.95}, "static_screening_length_in_r²SCAN+rVV10_Å": 67.6, "carriers_trapped_by_the_perfect_sheet": {"about": "In the same cells and methods, the sheet with no defect was searched for a pair of holes or of electrons that traps itself, from joined atoms and broken bonds, and in HSE06 for a single carrier, from a few distortions. A positive depth means that they are lower trapped than in the band, and a negative one that the state is metastable. No barrier to trapping was calculated, and none of this was checked against a measurement.", "states": [{"carriers": "an electron", "structure_in_HSE06": "No bond is made or broken. The largest moment is 0.78 μB, on Mo.", "transition": "(0/-1)", "below_the_conduction_band_eV": {"HSE06": -0.06, "screened hybrid": 0.02}}, {"carriers": "two electrons", "structure_in_HSE06": "No bond is made or broken. The largest moment is 0.80 μB, on Mo.", "transition": "(0/-2)", "below_the_conduction_band_eV": {"HSE06": -0.33, "screened hybrid": -0.24}}]}, "formation_energy_eV_per_formula_unit": {"HSE06": -1.0, "r²SCAN+rVV10": -0.66, "rev-vdW-DF2": -0.53}}, "formation_energy_when_neutral_eV": {"from hcp Co and bcc Mo": {"HSE06": 2.2, "r²SCAN+rVV10": 2.11, "rev-vdW-DF2": 1.92}, "on the two limits": "They are lower bounds, since a guest's own compounds with the host's elements may form first, which can raise them by several eV.", "Mo-rich, with Co from hcp Co": {"HSE06": 2.2, "r²SCAN+rVV10": 2.11, "rev-vdW-DF2": 1.92}, "Te-rich, with Co from hcp Co": {"HSE06": 1.2, "r²SCAN+rVV10": 1.44, "rev-vdW-DF2": 1.39}}, "charge_with_the_Fermi_level_at_mid_gap": {"HSE06": "0", "screened hybrid": "0", "r²SCAN+rVV10": "0", "rev-vdW-DF2": "0"}, "charges_stable_within_the_gap": {"HSE06": [1, 0, -1], "screened hybrid": [1, 0, -1]}, "charge_transition_levels": [{"transition": "(+2/+1)", "from_the_vacuum_eV": {"HSE06": -5.74, "screened hybrid": -5.59, "r²SCAN+rVV10": -5.59, "rev-vdW-DF2": -5.56, "r²SCAN+rVV10 with spin–orbit coupling": -5.56}, "above_the_valence_band_eV": {"HSE06": -0.52, "screened hybrid": -0.19, "r²SCAN+rVV10": -0.52, "rev-vdW-DF2": -0.48, "r²SCAN+rVV10 with spin–orbit coupling": -0.62}, "below_the_conduction_band_eV": {"HSE06": 2.09, "screened hybrid": 2.09, "r²SCAN+rVV10": 1.69, "rev-vdW-DF2": 1.59, "r²SCAN+rVV10 with spin–orbit coupling": 1.65}}, {"transition": "(+1/0)", "from_the_vacuum_eV": {"HSE06": -4.92, "screened hybrid": -4.89, "r²SCAN+rVV10": -4.87, "rev-vdW-DF2": -4.79, "r²SCAN+rVV10 with spin–orbit coupling": -4.85}, "above_the_valence_band_eV": {"HSE06": 0.29, "screened hybrid": 0.51, "r²SCAN+rVV10": 0.21, "rev-vdW-DF2": 0.29, "r²SCAN+rVV10 with spin–orbit coupling": 0.1}, "below_the_conduction_band_eV": {"HSE06": 1.28, "screened hybrid": 1.39, "r²SCAN+rVV10": 0.96, "rev-vdW-DF2": 0.81, "r²SCAN+rVV10 with spin–orbit coupling": 0.94}}, {"transition": "(0/-1)", "from_the_vacuum_eV": {"HSE06": -4.29, "screened hybrid": -4.17, "r²SCAN+rVV10": -4.19, "rev-vdW-DF2": -4.28, "r²SCAN+rVV10 with spin–orbit coupling": -4.17}, "above_the_valence_band_eV": {"HSE06": 0.93, "screened hybrid": 1.23, "r²SCAN+rVV10": 0.89, "rev-vdW-DF2": 0.8, "r²SCAN+rVV10 with spin–orbit coupling": 0.78}, "below_the_conduction_band_eV": {"HSE06": 0.64, "screened hybrid": 0.67, "r²SCAN+rVV10": 0.28, "rev-vdW-DF2": 0.31, "r²SCAN+rVV10 with spin–orbit coupling": 0.26}}, {"transition": "(-1/-2)", "from_the_vacuum_eV": {"HSE06": -3.59, "screened hybrid": -3.51, "r²SCAN+rVV10": -3.54, "rev-vdW-DF2": -3.46, "r²SCAN+rVV10 with spin–orbit coupling": -3.52}, "above_the_valence_band_eV": {"HSE06": 1.63, "screened hybrid": 1.89, "r²SCAN+rVV10": 1.53, "rev-vdW-DF2": 1.62, "r²SCAN+rVV10 with spin–orbit coupling": 1.42}, "below_the_conduction_band_eV": {"HSE06": -0.06, "screened hybrid": 0.01, "r²SCAN+rVV10": -0.36, "rev-vdW-DF2": -0.51, "r²SCAN+rVV10 with spin–orbit coupling": -0.38}, "notes_on_the_results": {"caution": ["In HSE06 and the screened hybrid the perfect sheet's own level for trapped electrons is deeper than this one or within 0.2 eV of it, so in this step the defect holds them little better, if at all."]}}], "agreement_of_the_methods": "HSE06, r²SCAN+rVV10 and rev-vdW-DF2 agree on the sign of the formation energy from the elements, and span 0.28 eV, or 13% of the largest. HSE06, screened hybrid, r²SCAN+rVV10 and rev-vdW-DF2 agree on its charge at mid-gap. From the vacuum, the 4 functionals' (+2/+1) levels span 0.18 eV, or 11% of HSE06's gap. From the vacuum, the 4 functionals' (+1/0) levels span 0.13 eV, or 8% of HSE06's gap. From the vacuum, the 4 functionals' (0/-1) levels span 0.12 eV, or 8% of HSE06's gap. From the vacuum, the 4 functionals' (-1/-2) levels span 0.13 eV, or 8% of HSE06's gap.", "states": [{"charge": 2, "method": "HSE06", "net_spin_μB": 1, "structure": "One Co lies 0.17 Å sideways from a site of Mo, with 6 Te at 2.57 (×2) and 2.64 (×4) Å.", "largest_moments_μB": ["Co 1.52", "Mo 0.50", "Mo 0.46", "Mo -0.46", "Mo -0.40", "Mo 0.18", "Te -0.11"], "Bader_charges_e": ["Co +0.21"], "one_electron_levels_in_the_gap_eV": {"HSE06": ["0.61: up, empty, 62% on Mo, 32% on Te, 5% on Co", "0.82: up, empty, 68% on Mo, 29% on Te", "1.04: up, empty, 71% on Te, 16% on Co, 13% on Mo", "1.15: up, empty, 76% on Te, 13% on Co, 12% on Mo", "1.40: up, empty, 74% on Mo, 25% on Te", "0.63: down, empty, 62% on Mo, 27% on Te, 11% on Co", "0.87: down, empty, 67% on Mo, 29% on Te", "1.40: down, empty, 79% on Mo, 20% on Te", "1.55: down, empty, 66% on Mo, 34% on Te"], "r²SCAN+rVV10 with spin–orbit coupling": ["0.24 (×2): empty", "0.42 (×2): empty", "0.51: empty", "0.94 (×2): empty", "1.00 (×2): empty", "1.02: empty"]}, "charge_correction_eV": 2.56, "nearest_atoms": ["Co 0.00 0.00 0.00", "Te 1.86 -0.89 1.64", "Te 1.86 -0.89 -1.64", "Te -1.64 -0.99 1.71", "Te -1.64 -0.99 -1.72", "Te 0.20 2.06 1.63", "Te 0.20 2.07 -1.63", "Mo -3.45 0.02 0.00", "Mo -1.63 -3.09 0.00", "Mo 1.91 -3.08 0.00", "Mo -1.65 3.20 0.00", "Mo 3.81 0.11 0.00", "Mo 2.05 3.22 0.00"]}, {"charge": 1, "method": "HSE06", "net_spin_μB": 0, "structure": "One Co lies 0.13 Å sideways from a site of Mo, with 6 Te at 2.59 (×2) and 2.62 (×4) Å.", "largest_moments_μB": ["Co 1.56", "Mo -0.60", "Mo -0.55", "Mo 0.52", "Mo 0.48", "Mo -0.37", "Mo -0.36"], "Bader_charges_e": ["Co +0.27"], "one_electron_levels_in_the_gap_eV": {"HSE06": ["0.93: up, empty, 67% on Mo, 30% on Te", "1.05: up, empty, 68% on Mo, 28% on Te", "1.20: up, empty, 72% on Te, 15% on Co, 13% on Mo", "1.27: up, empty, 75% on Te, 13% on Co, 12% on Mo", "1.47: up, empty, 72% on Mo, 27% on Te", "0.96: down, empty, 69% on Mo, 28% on Te", "1.27: down, empty, 73% on Mo, 27% on Te"], "r²SCAN+rVV10 with spin–orbit coupling": ["0.51 (×2): empty", "0.58 (×2): empty"]}, "charge_correction_eV": 0.65, "nearest_atoms": ["Co 0.00 0.00 0.00", "Te -0.10 2.07 1.62", "Te -0.10 2.07 -1.62", "Te 1.70 -0.94 1.71", "Te 1.70 -0.94 -1.71", "Te -1.83 -0.90 1.64", "Te -1.83 -0.90 -1.64", "Mo 1.72 -3.05 0.00", "Mo 3.54 0.09 0.00", "Mo -1.91 -3.08 0.00", "Mo 1.75 3.25 0.00", "Mo -1.95 3.25 0.00", "Mo -3.76 0.11 0.00"], "next_states_found": [{"higher_by_eV": {"HSE06": 0.02}, "net_spin_μB": 2, "structure": "One Co lies 0.16 Å sideways from a site of Mo, with 6 Te at 2.59 (×4) and 2.65 (×2) Å. Its moments are opposed (a broken-symmetry state), so this isn't a true gap between multiplets."}, {"higher_by_eV": {"HSE06": 0.19}, "net_spin_μB": 4, "structure": "One Co lies on a site of Mo, with 6 Te at 2.61 (×2) and 2.63 (×4) Å."}]}, {"charge": 0, "method": "HSE06", "net_spin_μB": 3, "structure": "One Co lies 0.18 Å sideways from a site of Mo, with 6 Te at 2.55 (×2) and 2.65 (×4) Å.", "largest_moments_μB": ["Co 1.64", "Mo 0.78", "Mo 0.76", "Mo 0.65", "Mo 0.55", "Mo -0.38", "Te -0.16"], "Bader_charges_e": ["Co +0.26"], "one_electron_levels_in_the_gap_eV": {"HSE06": ["0.06: up, filled, 70% on Mo, 28% on Te", "0.11: up, filled, 71% on Mo, 28% on Te", "1.16: up, empty, 72% on Te, 16% on Co, 13% on Mo", "1.19: up, empty, 57% on Mo, 39% on Te", "1.31: up, empty, 77% on Te, 12% on Mo, 11% on Co", "0.08: down, filled, 71% on Mo, 25% on Te", "0.98: down, empty, 64% on Mo, 27% on Te, 9% on Co", "1.34: down, empty, 67% on Mo, 31% on Te"], "r²SCAN+rVV10 with spin–orbit coupling": ["0.19: filled", "0.23: filled", "0.59: empty", "0.85: empty", "0.89: empty", "0.93: empty"]}, "nearest_atoms": ["Co 0.00 0.00 0.00", "Te 1.62 -0.96 1.72", "Te 1.62 -0.96 -1.72", "Te -1.90 -0.91 -1.62", "Te -1.90 -0.91 1.62", "Te -0.18 2.07 1.64", "Te -0.18 2.07 -1.64", "Mo 3.44 0.07 0.00", "Mo 1.67 -3.04 0.00", "Mo 1.66 3.21 0.00", "Mo -2.00 -3.10 0.00", "Mo -1.94 3.33 0.00", "Mo -3.89 -0.01 0.00"], "next_states_found": [{"higher_by_eV": {"HSE06": 0.05}, "net_spin_μB": 1, "structure": "One Co lies 0.19 Å sideways from a site of Mo, with 6 Te at 2.57 (×2), 2.61 (×2) and 2.65 (×2) Å. Of the host's atoms, these have drawn together: Te–Te from 3.57 to 3.17 Å. Its moments are opposed (a broken-symmetry state), so this isn't a true gap between multiplets."}]}, {"charge": -1, "method": "HSE06", "net_spin_μB": 2, "structure": "One Co lies 0.17 Å sideways from a site of Mo, with 6 Te at 2.58 (×4) and 2.66 (×2) Å.", "largest_moments_μB": ["Co 1.58", "Mo 0.86", "Mo 0.81", "Mo -0.73", "Mo 0.63", "Mo -0.48", "Mo 0.27"], "Bader_charges_e": ["Co +0.28"], "one_electron_levels_in_the_gap_eV": {"HSE06": ["0.05: up, filled, 67% on Mo, 30% on Te", "0.17: up, filled, 68% on Mo, 30% on Te", "0.26: up, filled, 68% on Mo, 29% on Te", "1.32: up, empty, 55% on Mo, 41% on Te", "1.41 (×2): up, empty, 74% on Te, 14% on Co, 12% on Mo", "0.31: down, filled, 63% on Mo, 31% on Te, 6% on Co", "1.39: down, empty, 68% on Mo, 29% on Te"], "r²SCAN+rVV10 with spin–orbit coupling": ["0.12: filled", "0.30: filled", "0.37: filled", "0.44: filled", "0.80: empty"]}, "charge_correction_eV": 0.63, "nearest_atoms": ["Co 0.00 0.00 0.00", "Te 0.01 2.13 1.60", "Te 0.01 2.13 -1.60", "Te 1.79 -0.82 1.66", "Te 1.79 -0.82 -1.66", "Te -1.78 -0.83 1.68", "Te -1.78 -0.83 -1.68", "Mo -1.78 -2.96 0.00", "Mo 1.81 -2.98 0.00", "Mo 1.83 3.38 0.00", "Mo -3.72 0.05 0.00", "Mo 3.74 0.14 0.00", "Mo -1.77 3.45 0.00"], "next_states_found": [{"higher_by_eV": {"HSE06": 0.05}, "net_spin_μB": 0, "structure": "One Co lies 0.23 Å sideways from a site of Mo, with 6 Te at 2.58 (×4) and 2.65 (×2) Å. Of the host's atoms, these have drawn together: Te–Te from 3.57 to 3.12 Å. Its moments are opposed (a broken-symmetry state), so this isn't a true gap between multiplets."}, {"higher_by_eV": {"HSE06": 0.15}, "net_spin_μB": 4, "structure": "One Co lies 0.21 Å sideways from a site of Mo, with 6 Te at 2.66 (×2) and 2.69 (×4) Å. Its moments are opposed (a broken-symmetry state), so this isn't a true gap between multiplets."}]}, {"charge": -2, "method": "HSE06", "net_spin_μB": 1, "structure": "One Co lies 0.14 Å sideways from a site of Mo, with 6 Te at 2.58 (×2), 2.60 (×2) and 2.63 (×2) Å. Of the host's atoms, these have drawn together: Te–Te from 3.57 to 3.15 Å.", "largest_moments_μB": ["Co 1.64", "Mo -0.77", "Mo 0.74", "Mo -0.73", "Mo 0.72", "Mo 0.70", "Mo -0.58"], "Bader_charges_e": ["Co +0.32"], "one_electron_levels_in_the_gap_eV": {"HSE06": ["0.18: up, filled, 70% on Mo, 29% on Te", "0.32: up, filled, 64% on Mo, 32% on Te", "0.59: up, filled, 59% on Mo, 36% on Te, 5% on Co", "1.50: up, empty, 71% on Te, 15% on Co, 14% on Mo", "1.56: up, empty, 76% on Te, 12% on Co, 12% on Mo", "0.19: down, filled, 68% on Mo, 29% on Te", "0.27: down, filled, 66% on Mo, 30% on Te", "0.33: down, filled, 61% on Mo, 32% on Te, 8% on Co"], "r²SCAN+rVV10 with spin–orbit coupling": ["0.10: filled", "0.23: filled", "0.37: filled", "0.42: filled", "0.48: filled", "0.56: filled"]}, "charge_correction_eV": 2.58, "nearest_atoms": ["Co 0.00 0.00 0.00", "Te -0.04 2.11 1.58", "Te -0.04 2.11 -1.58", "Te 1.75 -0.89 1.67", "Te 1.75 -0.89 -1.67", "Te -1.80 -0.89 1.65", "Te -1.80 -0.89 -1.65", "Mo 1.82 -3.03 0.00", "Mo -1.91 -3.07 0.00", "Mo 3.68 0.08 0.00", "Mo -3.76 0.08 0.00", "Mo 1.78 3.39 0.00", "Mo -1.86 3.38 0.00"], "next_states_found": [{"higher_by_eV": {"HSE06": 0.18}, "net_spin_μB": 3, "structure": "One Co lies 0.06 Å sideways from a site of Mo, with 6 Te at 2.59 (×4) and 2.63 (×2) Å. Its moments are opposed (a broken-symmetry state), so this isn't a true gap between multiplets."}, {"higher_by_eV": {"HSE06": 0.31}, "net_spin_μB": 5, "structure": "One Co lies 0.16 Å sideways from a site of Mo, with 6 Te at 2.65 (×2) and 2.69 (×4) Å."}]}], "lowest_neutral_shapes_of_the_search": [{"method": "r²SCAN+rVV10, roughly, in the small cell", "above_the_lowest_eV": 0.0, "net_spin_μB": 1, "structure": "One Co lies 0.27 Å sideways from a site of Mo, with 6 Te at 2.52 (×2) and 2.61 (×4) Å and 1 Mo at 3.35 Å."}, {"method": "r²SCAN+rVV10, roughly, in the small cell", "above_the_lowest_eV": 0.12, "net_spin_μB": 3, "structure": "One Co lies on a site of Mo, with 6 Te at 2.58 (×4) and 2.60 (×2) Å."}], "run_times": ["r²SCAN+rVV10 single point in our DFT code (36 atoms): 14 s on 4 vCPUs (AMD EPYC).", "r²SCAN+rVV10 rough relaxations of the search, up to eight in turn, in our DFT code, 22 runs (36 atoms): 56 to 2,196 s each on 4 vCPUs (AMD EPYC, Intel Xeon).", "relaxations with a learned potential, and not DFT (36 atoms): 5 s on one shared H100.", "relaxations with the learned potential PET-MAD, and not DFT (36 atoms): 49 s on 16 vCPUs (Intel Xeon).", "r²SCAN+rVV10 single point in our DFT code, 7 runs (108 atoms): 46 to 256 s each on 16 vCPUs (AMD EPYC).", "r²SCAN+rVV10 relaxation in our DFT code, 20 runs (108 atoms): 183 to 1,109 s each on 16 vCPUs (AMD EPYC, Intel Xeon).", "HSE06 single point in our DFT code (108 atoms): 14 s on one H100.", "HSE06 relaxation in our DFT code (108 atoms): 2,219 s on 16 vCPUs (AMD EPYC).", "HSE06 relaxation in our DFT code, 22 runs (108 atoms): 13 to 73 s each on one H200.", "HSE06 search for a lower electronic state in our DFT code (108 atoms): 2,400 s on 32 vCPUs (AMD EPYC).", "r²SCAN+rVV10 search for a lower electronic state in our DFT code, 6 runs (108 atoms): 806 to 3,477 s each on 16 vCPUs (AMD EPYC, Intel Xeon).", "screened hybrid single point in our DFT code (108 atoms): 43 s on one H200.", "screened hybrid single point with a search for a lower electronic state in our DFT code (108 atoms): 234 s on one H100.", "rev-vdW-DF2 single point in our DFT code (108 atoms): 26 s on 16 vCPUs (AMD EPYC).", "rev-vdW-DF2 relaxation with a search for a lower electronic state in our DFT code, 5 runs (108 atoms): 227 to 522 s each on 16 vCPUs (AMD EPYC).", "r²SCAN+rVV10 spin–orbit single point in our DFT code (108 atoms): 17 s on one H100.", "r²SCAN+rVV10 spin–orbit single point with a search for a lower electronic state in our DFT code (108 atoms): 84 s on one H100.", "HSE06 search for a lower electronic state in our DFT code, 4 runs (108 atoms): 129 to 139 s each on one H200.", "screened hybrid single point with a search for a lower electronic state in our DFT code, 4 runs (108 atoms): 214 to 224 s each on one H200.", "r²SCAN+rVV10 spin–orbit single point with a search for a lower electronic state in our DFT code, 4 runs (108 atoms): 70 to 103 s each on one H200.", "r²SCAN+rVV10 search for a lower electronic state in our DFT code, in which at least one calculation stopped for want of memory (108 atoms): 564 s on 16 vCPUs (AMD EPYC).", "r²SCAN+rVV10 search for a lower electronic state in our DFT code (108 atoms): 1,110 s on 60 vCPUs (Intel Xeon)."]}